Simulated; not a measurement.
{"formula": "C12H7Cl4NO2S", "space_group": "P-1", "property": "orbital make-up of the electronic states", "method": {"name": "r²SCAN+rVV10, with Löwdin's projections of the states", "program": "our DFT code", "known_error": "In our tests on 61 crystals, our DFT code and VASP agreed within 0.05 eV on a centre and 1 point on a share nine times in ten, but another choice of orbitals often changes a share by 10 to 60% of itself, and typically moves a centre by 0.1 eV, or by 0.3 for an early metal's d and 0.7 for a metal's p."}, "notes": ["Our DFT code projects the states on free atoms' orbitals, made orthogonal by Löwdin's method, and our own script averages over energy, so counts and shares are approximate.", "A shell's centre is the mean energy of the middle 80% of its filled states, over all its element's atoms, and its marks are the means around their 10% and 90% points. Its count includes its share of the bonds, so a formally empty shell has one too.", "Energies are from the valence-band top, and states are counted down to −12 eV. A shell may have gaps between its marks, so its centre is a mean and needn't be a level. Weight in a distant band can pull a mark far out, and the centre too.", "The shares of the highest filled and the lowest empty state are means over any states that are degenerate with them. Those within 0.3 eV can differ, since a flatter band nearby can outweigh that state.", "The rest of the states lies in shells that aren't named, such as most elements' outer s, or in no orbital, as between the atoms.", "The remaining notes are on the crystal's structure and ground state.", "In a crystal of molecules, the gap in r²SCAN+rVV10 was typically 35 to 45% narrower than by G₀W₀ in our tests."], "caution": "Some of these results are doubtful; see the notes after them.", "structure": {"cell": {"a": 8.045, "b": 9.056, "c": 10.142, "alpha": 85.92, "beta": 78.71, "gamma": 74.59}, "sites": [["C", "2i", 0.0379, 0.3341, 0.1561], ["C", "2i", 0.0515, 0.2986, 0.0227], ["C", "2i", 0.0955, 0.6964, 0.0316], ["C", "2i", 0.1266, 0.6248, 0.7634], ["C", "2i", 0.241, 0.0456, 0.5415], ["C", "2i", 0.2376, 0.9661, 0.4303], ["C", "2i", 0.2595, 0.6539, 0.9499], ["C", "2i", 0.2771, 0.6175, 0.8159], ["C", "2i", 0.3201, 0.1653, 0.5314], ["C", "2i", 0.3194, 0.0108, 0.3062], ["C", "2i", 0.4027, 0.2055, 0.4048], ["C", "2i", 0.4047, 0.1272, 0.2908], ["H", "2i", 0.0827, 0.723, 0.136], ["H", "2i", 0.1535, 0.3315, 0.1963], ["H", "2i", 0.1744, 0.8734, 0.4401], ["H", "2i", 0.3191, 0.2259, 0.6199], ["H", "2i", 0.3762, 0.6449, 0.991], ["H", "2i", 0.4698, 0.1553, 0.1922], ["H", "2i", 0.4975, 0.3599, 0.4907], ["O", "2i", 0.3888, 0.4473, 0.1898], ["O", "2i", 0.5005, 0.4117, 0.6599], ["N", "2i", 0.4858, 0.3244, 0.4002], ["S", "2i", 0.4912, 0.5523, 0.7228], ["Cl", "2i", 0.1357, 0.5863, 0.5971], ["Cl", "2i", 0.141, 0.9943, 0.699], ["Cl", "2i", 0.2579, 0.2491, 0.9242], ["Cl", "2i", 0.3139, 0.9184, 0.1639]], "relaxed_in": "r²SCAN+rVV10", "starting_structure": "a measured one from the Crystallography Open Database"}, "values": {"filled_shells": {"C 2p": {"electrons_per_atom": 2.7, "centre_eV": -4.93, "lower_mark_eV": -9.5, "upper_mark_eV": -0.7}, "H 1s": {"electrons_per_atom": 0.6, "centre_eV": -6.09, "lower_mark_eV": -10.0, "upper_mark_eV": -3.7}, "O 2p": {"electrons_per_atom": 4.8, "centre_eV": -3.85, "lower_mark_eV": -7.4, "upper_mark_eV": -2.3}, "N 2p": {"electrons_per_atom": 3.9, "centre_eV": -5.59, "lower_mark_eV": -10.7, "upper_mark_eV": -0.7}, "S 3p": {"electrons_per_atom": 1.5, "centre_eV": -7.78, "lower_mark_eV": -10.8, "upper_mark_eV": -4.6}, "Cl 3p": {"electrons_per_atom": 5.1, "centre_eV": -3.05, "lower_mark_eV": -6.4, "upper_mark_eV": -1.2}}, "shares_within_0.3_eV_of_the_valence_band_top_percent": {"C 2p": 65, "N 2p": 21, "Cl 3p": 10, "O 2p": 3, "the rest": 2}, "shares_within_0.3_eV_of_the_conduction_band_bottom_percent": {"C 2p": 77, "Cl 3p": 5, "S 3p": 4, "O 2p": 3, "N 2p": 1, "H 1s": 1, "the rest": 9}, "shares_of_the_highest_filled_state_percent": {"C 2p": 63, "N 2p": 21, "Cl 3p": 11, "O 2p": 3, "the rest": 2}, "shares_of_the_lowest_empty_state_percent": {"C 2p": 75, "S 3p": 5, "Cl 3p": 5, "O 2p": 3, "N 2p": 1, "H 1s": 1, "the rest": 9}}, "ground_state": {"method": "r²SCAN+rVV10", "program": "our DFT code", "energy_above_hull_meV_per_atom": 282, "magnetic_order": "none"}, "notes_on_the_results": {"notes": ["What a shell has below the lowest energy that is counted, as in the 2s bands of N, O and F, is left out, so its count can be short. That limit may run through a band here, so the marks and centres of N 2p and S 3p may depend on it.", "The remaining notes are on the crystal's structure and ground state.", "Its volume ends 6% smaller than in the measured structure from which it began. The calculation leaves out thermal and zero-point expansion."]}, "run_times": {"this_property": ["Our DFT code, r²SCAN+rVV10 single point with density of states (54 atoms, 36 k-points, 336-point k-mesh for the density of states): 6.2 min on 16 vCPUs (Intel Xeon)."]}}